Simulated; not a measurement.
{"film": "amorphous Ga–Zn oxide (Ga:Zn = 1:2)", "defect": "an oxygen vacancy", "method": "Plane-wave PAW DFT in VASP 6.6.1, with the potentials In_d, Ga_d_GW, Zn, O and H, at 450 eV, in a periodic amorphous cell of about 72 metal atoms, made self-consistent at the one k-point (¼, ¼, ¼). Each run begins with a rough one in PBEsol, which in a charged cell gives a BRMIX warning, as it starts from neutral atoms. Every run is a single point at a structure that r²SCAN relaxed in our DFT code, in a cell that a learned potential had quenched. A defect's structure is a minimum from a search about one site. It needn't be the lowest there, nor its charge the stable one. The cell has one defect for about 100 O, and a uniform background cancels any charge. Its O are matched to the perfect film's by the least movement, which also names any vacant site, and a distance from the defect is from the nearest of that site and its H. r²SCAN and LAK are meta-GGAs, and HSE06 is a screened hybrid. A shift is a core electron's binding energy, as XPS sees it, less its element's mean in the perfect cell. An initial-state shift has no hole, and is that of the depth of r²SCAN's 1s level, for the metals too. A shift with the hole comes from the cost in total energy of taking an electron from one atom's O 1s, In 3d, Ga 2p or Zn 2p shell and out of the cell, while the valence electrons relax, without spin, and the atoms and the other core electrons are held. That cost less the 1s level's depth is set against its mean over eight O, or two atoms of that metal, drawn at random from the perfect cell, and the difference is added to the initial-state shift. A defect's cell is aligned with the perfect one on the levels of the half of the atoms that lie furthest from the defect. The atoms described are any hydroxyl's O, the nearest metal to any H on metal and, where electrons are trapped, the nearby metal or pair of metals whose spheres gain most s electrons in r²SCAN. Beside an H, those must also match the metals that hold the electrons in our DFT code. If that leaves no O or no metal, the most changed one is added, which is that within 4 Å whose 1s level the defect moves most, up or down. In, Ga and Zn count as bonded to O within 2.65, 2.35 and 2.5 Å, and to H within 2.45, 2.2 and 2.25, and H to O within 1.3.", "film's_making": "The film is modelled by 7 cubic, periodic and stoichiometric cells of 156 atoms, with no surface and no hydrogen of their own. A learned potential cooled each from a melt, at 30 K/ps from 1,900 to 700 K, at no pressure. Most compositions were cooled more slowly, but those like this one then tend to crystallise. 1 more of this film's cells was dropped for beginning to crystallise. r²SCAN relaxed the cells to zero pressure, though a cube keeps a shear stress of about 1 GPa, and aged them: it put a vacancy (neutral, and +2) or a proton at each O, or a hydride beside each metal atom, relaxed, undid that and relaxed again, and kept any form that was over 0.04 eV lower with no O–O or metal–metal bond. A wider search can still find lower ones. A sputtered or ALD film isn't made so, and its structure may differ.", "known_errors": "An initial-state shift can have the wrong sign beside a defect: in our first 450 or so defects, r²SCAN's hole added 0.4 to 1.0 eV at a hydroxyl, and took 0.3 to 1.0 eV from a metal with trapped electrons, 0.2 ± 0.1 from a hydride's metal and 0.1 ± 0.2 from an O beside a vacancy. Beside a charged defect that was alone, with no free carriers, the shifts would be roughly 0.2 eV higher for each positive charge and lower for each negative one, which can be 100% of them, and that isn't added. The few drawn atoms leave the zero of the shifts with a hole unsure by about 0.04 eV, or 8% of a shift of 0.5 eV. In five defects' cells, a cutoff of 600 eV or four k-points moved r²SCAN's shifts by at most 0.01 eV, or 2% of their mean size. Between gases, such shifts were within about 5% of those of PySCF with all electrons, though each metal had only two or three gases. No larger cell was tried, and no second code has repeated a film.", "lab_check": "Against hydroxyls' measured O 1s shifts in eight crystalline hydroxides and oxyhydroxides, r²SCAN's were 14% (0.16 eV) off on average, mostly too small, which passes our bar of 25%. LAK's and HSE06's were 12% off. In amorphous InGaZnO₄, ZnGa₂O₄ and ZnAl₂O₄, seven separations of O 1s from a metal's line, less the same in that metal's own oxide, were 92% (0.23 eV) off in r²SCAN, which misses that bar, though the sources themselves scatter by 0.1 to 0.3 eV. The shifts of metal–metal bonds in GaSe and InSe had the right sign and were 33% too small, but are too few for a test. No shift at a vacancy or a hydride was checked.", "series": "XPS shifts: oxygen vacancies in amorphous Ga–Zn oxide (Ga:Zn = 1:2)", "cell": {"name": "cell 6, site 99", "atoms_with_no_defect": "Ga24 Zn48 O84", "side_Å": 12.54, "film's_density_g/cm³": 5.14}, "charge": "+2", "metals_about_the_vacant_site_in_the_perfect_film": "Ga2Zn", "atoms_within_4_Å_of_the_defect_or_described_below,_by_their_numbers_in_this_cell,_xyz_in_Å": "the vacant site: 0.00 0.00 0.00; O 116: -2.15 -0.04 -1.27; Zn 43: 1.95 -0.28 -2.04; O 98: -1.22 0.23 2.63; Ga 14: 0.15 1.49 2.52; O 86: -1.34 -2.43 1.05; Ga 20: -2.55 -1.52 -0.17; Zn 25: 0.18 -2.95 -0.69; O 75: 1.84 0.93 2.25; O 136: 1.42 -2.07 -1.94; O 133: -0.46 2.92 1.53; O 142: -1.61 -2.47 -1.56; Ga 18: -1.16 -1.62 2.69; Zn 58: -2.34 1.87 -1.50; Ga 3: -1.62 -1.01 -2.77; O 121: -0.69 2.50 -2.20; O 117: 1.72 -2.97 0.63; O 104: 3.41 -0.45 -0.70; Zn 65: -2.91 1.11 1.76; Zn 60: 3.43 0.32 1.04; Zn 37: 2.05 -1.91 2.31; Zn 54: 1.15 3.56 0.57; O 106: -3.55 -0.61 1.18; O 76: -0.41 -0.26 -3.87; O 90: 0.47 -1.93 3.45; O 97: -3.22 2.33 0.35; O 79: 1.95 1.11 -3.30", "about_this_form": ["The film doesn't go back once this defect is undone, so its changes include a lasting rearrangement."], "atoms": [{"line": "O 1s of atom 86", "is": "the most changed O within 4 Å", "neighbours_(and_how_many_O_each_metal_has)": "Ga at 1.83 Å (4 O), Ga at 1.95 Å (5 O), Zn at 2.14 Å (4 O), Zn at 2.37 Å (5 O)", "from_the_defect_Å": 2.97, "in_the_perfect_film": "Ga at 1.83 Å (4 O), Ga at 1.99 Å (5 O), Zn at 2.05 Å (4 O), Zn at 2.43 Å (5 O)", "moved_from_there_Å": 0.24, "initial-state_shift_in_r²SCAN_eV": 0.4, "of_which_the_change_from_the_perfect_film_eV": 0.54, "shift_with_the_hole_eV": {"r²SCAN": 0.33, "LAK": 0.35, "HSE06": 0.36}}, {"line": "Zn 2p of atom 43", "is": "the most changed metal within 4 Å", "neighbours": "O at 1.87, 1.88 and 1.99 Å; nearest metal Zn at 2.84 Å", "from_the_defect_Å": 2.83, "in_the_perfect_film": "O at 1.92, 2.02, 2.09 and 2.10 Å; nearest metal Zn at 2.93 Å", "moved_from_there_Å": 0.74, "initial-state_shift_in_r²SCAN_eV": 0.88, "of_which_the_change_from_the_perfect_film_eV": 0.75, "shift_with_the_hole_eV": {"r²SCAN": 0.74, "LAK": 0.73, "HSE06": 0.76}}], "other_atoms_within_4_Å": {"columns": "the atom (and its neighbours), its distance from the defect in Å, its initial-state shift in r²SCAN, and the change in that from the perfect film, in eV", "rows": ["O 116 (Ga2Zn) 2.50 -0.34 0.29", "O 98 (Ga3Zn) 2.91 1.07 0.29", "Ga 14 (4 O) 2.93 0.61 0.45", "Ga 20 (5 O) 2.98 0.27 0.24", "Zn 25 (5 O) 3.04 -0.03 0.44", "O 75 (Ga2Zn) 3.05 0.49 0.21", "O 136 (Zn4) 3.17 -0.17 0.54", "O 133 (GaZn2) 3.33 0.23 0.20", "O 142 (Ga2Zn2) 3.33 0.19 0.04", "Ga 18 (4 O) 3.35 0.30 0.10", "Zn 58 (4 O) 3.36 -0.48 0.07", "Ga 3 (4 O) 3.36 -0.07 0.13", "O 121 (Zn3) 3.40 -0.56 0.12", "O 117 (GaZn3) 3.49 0.23 0.26", "O 104 (Zn4) 3.51 0.32 0.31", "Zn 65 (4 O) 3.58 0.36 -0.19", "Zn 60 (4 O) 3.60 0.77 0.34", "Zn 37 (4 O) 3.63 0.79 0.12", "Zn 54 (4 O) 3.78 -0.01 0.05", "O 106 (Ga2Zn2, was Ga2Zn) 3.79 0.15 0.14", "O 76 (GaZn2) 3.90 -0.20 0.16", "O 90 (Ga2Zn) 3.98 0.30 0.14", "O 97 (GaZn3) 3.99 0.36 0.06", "O 79 (GaZn3) 3.99 0.63 0.27"]}, "initial-state_shifts_in_r²SCAN_of_the_cell's_83_O": {"mean_change_from_the_perfect_film_of_the_15_within_4_Å_eV": 0.24, "greatest_eV": {"here": 1.07, "at_the_same_sites_in_the_perfect_film": 0.89}, "number_over_+0.8_eV": {"here": 2, "at_the_same_sites_in_the_perfect_film": 1}}, "rough_addition_to_the_shifts_beside_the_defect_if_it_were_alone,_with_no_background_or_free_carriers,_as_a_point_charge_in_the_film's_calculated_static_permittivity_eV": 0.5, "mean_seconds_for_one_hole_on_16_vCPUs,_with_the_last_two_starting_from_r²SCAN's_orbitals": {"the start in PBEsol": 238, "r²SCAN": 316, "LAK": 333, "HSE06": 2860}, "run_times": ["r²SCAN ground state, with core levels and field gradients, in VASP, 2 runs (155 to 156 atoms): 513 to 522 s each on 16 vCPUs (AMD EPYC, Intel Xeon).", "single points with a core hole in r²SCAN, then LAK, then HSE06, in VASP, 2 runs (155 atoms): 3,102 to 4,395 s each on 16 vCPUs (AMD EPYC).", "LAK ground state, with core levels and field gradients, in VASP (155 atoms): 507 s on 16 vCPUs (Intel Xeon).", "HSE06 ground state, with core levels and field gradients, in VASP (155 atoms): 3,140 s on 16 vCPUs (AMD EPYC)."]}